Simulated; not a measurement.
{"material": "amorphous SiO₂/largely crystalline HfO₂ with an oxide layer of 75% P and 25% In", "family": "dipole layers between amorphous silica and largely crystalline hafnia", "design": {"dopant": "P", "codopant": "In", "share": 25}, "added_cations_1e14_per_cm2": {"In": 1.81, "P": 5.44}, "method": "Learned potentials made this structure. NEP89 quenched the two films, and PET-MAD relaxed them, and then, with every mass set to 25 u, melted the middle of the stack at 5000 K, held it at 3200 K for 4.5 ps, cooled it to 1400 K in 9 ps and then to 100 K, and relaxed it. r²SCAN at 500 eV (PAW, Γ point, dipole correction) then relaxed it for up to 12 steps, towards 0.12 eV/Å. Atoms tagged 0 stayed where the potentials put them, and those tagged 2 moved as one body. The undoped stacks' and crystalline oxides' values were calculated beforehand in the DFT code, with the same PAW files. A threshold shift is the vacuum step of a blank, which is the same stack with a layer of HfO₂, less this stack's. In trials with P alone, no chain of bonds joined the silica to the hafnia in 3 of 16 cells. The shift of such a cell is that of two separate faces with the oxide between them, and not of a bonded gate stack.", "check_against_measurements": "This method missed its check: for six elements, differences between mean shifts were 0.32 V off, where 0.25 was allowed and predicting no change gives 0.44. That supports a large change's direction, and not its size. The other quantities are unchecked. No measured shift was compared for In. No measured shift was compared for P.", "limits": "There is no silicon channel, gate metal or fixed charge, and the layer was put at the interface by hand. The potentials have no explicit long-range electrostatics. PET-MAD's energies favour large dipoles more than r²SCAN's do, so it probably exaggerates differences between layers. The slab's free faces can set its gap. The melt's height is fixed by an assumed volume for each oxide, which the added thickness mostly repeats.", "note": "This is one small glass. Its step scatters from glass to glass by 0.6 to 1.2 V, depending on the layer, so only the mean of many is a prediction. A state's shares are as the DFT code divides it among the atoms, and another division would give other shares.", "zero_of_the_shifts": "The blank only adds HfO₂ to HfO₂, which should shift nothing, yet its vacuum step lies 0.26 ± 0.05 V from that of the stack with no layer, for an unknown cause. So the zero of these shifts is unsure by about that much, and those from the blank were mostly more negative than the measured ones.", "threshold_shift_of_all_cells_V": {"mean": -0.354, "standard_error": 0.098, "cells": 124, "mean_from_the_stack_with_no_layer": -0.081}, "r2SCAN": {"vacuum_step_hafnia_less_silica_eV": -0.804, "slab_gap_eV": 4.089, "highest_filled_state_shares": {"O": 0.96, "Si": 0.0, "Hf": 0.04, "P": 0.0, "In": 0.0}, "lowest_empty_state_shares": {"O": 0.52, "Si": 0.01, "Hf": 0.13, "P": 0.04, "In": 0.3}, "threshold_shift_V": -0.987, "largest_force_left_eV_per_angstrom": 0.119, "dopants": {"In": {"effective_coordination_number": 5.2, "oxygen_bond_angstrom": 2.159, "share_of_its_oxygens_on_Si": 0.0, "share_of_its_oxygens_on_Hf": 0.5}, "P": {"effective_coordination_number": 3.93, "oxygen_bond_angstrom": 1.537, "share_of_its_oxygens_on_Si": 0.13, "share_of_its_oxygens_on_Hf": 0.61}}, "Si_O_Si_bridges": 46, "oxygens_on_one_Si": 4, "O_O_bonds": 0}, "structure_from_the_learned_potentials": {"cell_angstrom": [10.5, 10.5, 30.0], "elements": "O O Si O Si O Si O O O O Si O Si O O Si O O O O O O Si O O O O Si O O O Si Si Si O O Si O O Si O Si O O Si Si O O Si O Si Si O Si Si O O O O O O O O O O O Si O O Si Si Hf O O Hf O Hf Hf O O O O O O Hf O Hf O O O O O Hf Hf O Hf Hf O O Hf Hf O O Hf Hf Hf O O Hf O Hf O O O O O O Hf Hf O O O Hf O Hf O O O O O O O O O O O O Hf O O O Hf Hf O O O O P O O O P P P O P O O O O O O In O In O O P O", "tags": "11100011000100101010111111001111011110100100110001010000101110011011010122222211221222221121222212211121121121211122221212121121112111112112112111111111111111111111111111", "positions_angstrom": [[6.804, 2.865, 10.868], [3.59, 5.917, 9.828], [0.596, 6.192, 11.008], [10.055, 2.446, 9.064], [4.059, 4.326, 6.114], [10.076, 6.903, 7.906], [4.164, 7.325, 10.552], [9.74, 0.634, 12.779], [9.13, 8.247, 6.027], [6.52, 6.773, 7.869], [8.006, 0.011, 5.959], [3.217, 10.159, 11.383], [5.602, 4.932, 6.048], [1.937, 6.441, 5.806], [1.13, 7.295, 9.906], [5.473, 0.71, 6.696], [6.07, 5.859, 11.916], [7.048, 4.171, 8.101], [7.228, 6.902, 12.352], [9.766, 10.467, 7.812], [8.937, 0.412, 10.294], [5.393, 8.009, 9.766], [3.776, 0.817, 10.389], [3.55, 2.029, 9.372], [4.745, 3.207, 9.376], [9.588, 6.448, 11.437], [3.003, 5.303, 5.268], [2.064, 6.485, 7.431], [8.653, 10.42, 11.808], [6.427, 4.885, 17.559], [2.464, 3.242, 9.666], [4.692, 6.708, 11.956], [3.913, 1.186, 6.541], [8.42, 7.51, 11.452], [7.194, 4.068, 9.78], [3.588, 4.959, 17.458], [2.075, 5.921, 14.905], [9.46, 9.825, 6.322], [6.413, 5.386, 10.376], [7.665, 1.368, 8.154], [1.809, 9.397, 6.064], [8.026, 7.83, 9.91], [6.841, 5.403, 7.046], [6.835, 9.361, 8.073], [8.981, 8.872, 12.055], [10.22, 3.484, 10.292], [6.793, 7.977, 8.928], [0.389, 10.054, 5.538], [3.007, 0.001, 5.831], [5.722, 0.349, 13.01], [3.948, 2.685, 5.822], [3.569, 4.414, 9.187], [1.074, 7.456, 8.267], [0.328, 6.162, 5.501], [9.141, 1.09, 8.828], [9.542, 6.713, 6.379], [1.72, 0.191, 11.789], [3.537, 4.511, 7.595], [4.345, 10.151, 12.552], [5.568, 1.952, 13.054], [0.68, 4.788, 10.234], [3.166, 1.264, 7.986], [1.465, 8.93, 7.626], [8.756, 4.19, 10.23], [3.181, 8.618, 10.823], [2.218, 7.992, 5.302], [1.403, 0.393, 15.901], [6.623, 3.057, 12.487], [8.254, 5.712, 6.266], [0.304, 2.591, 11.529], [6.946, 0.243, 7.202], [0.673, 1.29, 12.416], [9.908, 8.988, 24.295], [2.905, 2.49, 22.726], [8.153, 4.894, 24.721], [8.157, 1.08, 23.206], [9.903, 2.493, 22.723], [4.656, 1.08, 23.209], [3.092, 3.066, 17.787], [8.039, 1.404, 20.975], [2.905, 7.738, 22.709], [1.156, 10.132, 24.727], [9.765, 9.249, 20.417], [8.159, 10.137, 24.727], [9.907, 5.211, 22.907], [6.407, 8.989, 24.299], [6.405, 10.465, 22.917], [1.158, 6.326, 23.189], [7.868, 6.674, 16.814], [6.731, 4.314, 20.061], [4.653, 10.136, 24.732], [1.986, 9.225, 19.584], [9.912, 7.739, 22.707], [2.907, 3.744, 24.307], [6.406, 3.747, 24.302], [8.154, 2.451, 24.678], [3.042, 0.364, 20.318], [9.905, 3.745, 24.305], [9.908, 10.465, 22.911], [5.419, 6.468, 15.867], [1.166, 10.028, 17.716], [7.993, 5.437, 18.97], [4.658, 2.449, 24.683], [4.736, 1.235, 21.043], [4.872, 5.335, 19.049], [1.156, 1.079, 23.205], [9.873, 0.67, 20.423], [1.263, 6.652, 21.01], [1.156, 7.69, 24.665], [9.931, 7.342, 20.615], [1.157, 4.888, 24.723], [8.754, 3.48, 15.063], [8.009, 2.959, 13.334], [4.679, 6.442, 20.979], [6.406, 5.212, 22.901], [8.159, 7.696, 24.66], [6.402, 2.491, 22.722], [2.908, 5.209, 22.909], [2.963, 7.64, 20.44], [8.157, 6.329, 23.187], [2.764, 1.005, 18.471], [4.658, 4.893, 24.723], [8.095, 6.599, 21.035], [2.906, 8.987, 24.297], [1.266, 0.986, 21.081], [6.151, 8.091, 20.652], [1.152, 2.446, 24.68], [6.461, 6.93, 19.019], [4.384, 9.134, 20.661], [7.298, 2.225, 16.115], [6.408, 7.742, 22.708], [4.286, 8.93, 15.932], [4.284, 3.46, 19.476], [9.729, 9.156, 17.19], [1.107, 3.437, 18.462], [7.161, 9.388, 19.559], [4.66, 7.695, 24.66], [9.214, 7.15, 18.741], [6.293, 2.39, 20.466], [2.906, 10.463, 22.913], [10.344, 0.77, 18.588], [3.667, 7.009, 18.726], [4.657, 6.328, 23.188], [7.961, 8.567, 17.969], [5.959, 4.516, 12.78], [9.929, 4.901, 19.67], [1.294, 6.066, 12.523], [9.226, 4.207, 17.5], [6.125, 1.912, 17.026], [6.799, 8.962, 16.394], [6.551, 1.842, 18.501], [2.159, 2.757, 15.945], [0.066, 4.525, 18.281], [5.57, 9.675, 15.874], [0.812, 5.914, 14.056], [1.418, 1.77, 13.793], [1.172, 1.793, 15.338], [7.354, 4.933, 15.217], [10.21, 2.18, 15.556], [7.074, 0.087, 12.156], [10.403, 4.661, 14.261], [10.424, 7.127, 14.434], [0.732, 5.711, 17.578], [10.438, 7.304, 16.491], [5.486, 0.456, 16.782], [3.316, 6.891, 16.508], [1.752, 8.236, 16.911], [4.892, 2.744, 16.791], [6.685, 5.787, 16.281], [5.988, 10.207, 14.482]]}, "structure_after_r2SCAN": {"cell_angstrom": [10.5, 10.5, 30.0], "elements": "O O Si O Si O Si O O O O Si O Si O O Si O O O O O O Si O O O O Si O O O Si Si Si O O Si O O Si O Si O O Si Si O O Si O Si Si O Si Si O O O O O O O O O O O Si O O Si Si Hf O O Hf O Hf Hf O O O O O O Hf O Hf O O O O O Hf Hf O Hf Hf O O Hf Hf O O Hf Hf Hf O O Hf O Hf O O O O O O Hf Hf O O O Hf O Hf O O O O O O O O O O O O Hf O O O Hf Hf O O O O P O O O P P P O P O O O O O O In O In O O P O", "tags": "11100011000100101010111111001111011110100100110001010000101110011011010122222211221222221121222212211121121121211122221212121121112111112112112111111111111111111111111111", "positions_angstrom": [[6.9, 2.921, 10.809], [3.613, 5.907, 9.835], [0.656, 6.219, 10.936], [10.055, 2.446, 9.064], [4.059, 4.326, 6.114], [10.076, 6.903, 7.906], [4.187, 7.319, 10.558], [9.884, 0.67, 12.744], [9.13, 8.247, 6.027], [6.52, 6.773, 7.869], [8.006, 0.011, 5.959], [3.299, 10.172, 11.33], [5.602, 4.932, 6.048], [1.937, 6.441, 5.806], [1.167, 7.357, 9.881], [5.473, 0.71, 6.696], [6.144, 5.917, 11.903], [7.048, 4.171, 8.101], [7.294, 6.968, 12.329], [9.766, 10.467, 7.812], [8.943, 0.431, 10.297], [5.402, 8.016, 9.763], [3.911, 0.796, 10.33], [3.605, 2.026, 9.36], [4.782, 3.212, 9.345], [9.665, 6.476, 11.423], [3.003, 5.303, 5.268], [2.064, 6.485, 7.431], [8.743, 10.458, 11.829], [6.732, 5.123, 17.264], [2.505, 3.221, 9.683], [4.746, 6.729, 11.956], [3.913, 1.186, 6.541], [8.495, 7.547, 11.425], [7.251, 4.134, 9.756], [3.97, 5.17, 17.114], [2.352, 6.09, 14.68], [9.46, 9.825, 6.322], [6.469, 5.446, 10.357], [7.665, 1.368, 8.154], [1.809, 9.397, 6.064], [8.051, 7.846, 9.89], [6.841, 5.403, 7.046], [6.835, 9.361, 8.073], [9.075, 8.904, 12.022], [10.253, 3.542, 10.226], [6.793, 7.977, 8.928], [0.389, 10.054, 5.538], [3.007, 0.001, 5.831], [5.763, 0.474, 12.962], [3.948, 2.685, 5.822], [3.591, 4.405, 9.189], [1.074, 7.456, 8.267], [0.328, 6.162, 5.501], [9.141, 1.09, 8.828], [9.542, 6.713, 6.379], [1.794, 0.242, 11.642], [3.537, 4.511, 7.595], [4.432, 10.18, 12.499], [5.612, 2.065, 12.889], [0.724, 4.839, 10.116], [3.166, 1.264, 7.986], [1.465, 8.93, 7.626], [8.818, 4.295, 10.149], [3.216, 8.618, 10.83], [2.218, 7.992, 5.302], [1.799, 0.596, 15.673], [6.745, 3.134, 12.429], [8.254, 5.712, 6.266], [0.334, 2.668, 11.469], [6.946, 0.243, 7.202], [0.784, 1.357, 12.299], [10.245, 9.403, 23.989], [3.241, 2.906, 22.42], [8.49, 5.31, 24.416], [8.494, 1.496, 22.901], [10.24, 2.908, 22.418], [4.992, 1.496, 22.904], [3.417, 3.293, 17.488], [8.377, 1.793, 20.696], [3.242, 8.154, 22.404], [1.493, 10.548, 24.421], [10.137, 9.64, 20.086], [8.496, 10.552, 24.422], [10.244, 5.626, 22.601], [6.744, 9.405, 23.993], [6.742, 10.881, 22.612], [1.495, 6.742, 22.884], [8.205, 6.872, 16.528], [7.035, 4.71, 19.783], [4.99, 10.551, 24.427], [2.317, 9.531, 19.302], [10.248, 8.154, 22.401], [3.244, 4.159, 24.002], [6.743, 4.162, 23.997], [8.491, 2.866, 24.373], [3.395, 0.673, 20.05], [10.242, 4.16, 24.0], [10.245, 10.88, 22.605], [5.748, 6.691, 15.54], [1.454, 10.262, 17.477], [8.317, 5.739, 18.622], [4.994, 2.864, 24.377], [5.068, 1.598, 20.751], [5.198, 5.612, 18.747], [1.493, 1.495, 22.9], [10.215, 1.068, 20.11], [1.566, 7.03, 20.711], [1.493, 8.105, 24.36], [10.247, 7.751, 20.315], [1.494, 5.304, 24.417], [9.027, 3.603, 14.908], [8.156, 3.019, 13.22], [5.033, 6.804, 20.681], [6.743, 5.627, 22.596], [8.496, 8.112, 24.355], [6.738, 2.907, 22.417], [3.245, 5.624, 22.603], [3.299, 7.959, 20.149], [8.494, 6.745, 22.882], [3.119, 1.306, 18.214], [4.995, 5.308, 24.418], [8.408, 7.022, 20.732], [3.243, 9.403, 23.992], [1.606, 1.342, 20.772], [6.513, 8.406, 20.335], [1.489, 2.861, 24.374], [6.792, 7.258, 18.674], [4.735, 9.456, 20.312], [7.621, 2.339, 15.909], [6.745, 8.157, 22.403], [4.566, 9.145, 16.143], [4.614, 3.758, 19.179], [9.994, 9.464, 16.898], [1.43, 3.678, 18.155], [7.518, 9.699, 19.239], [4.997, 8.111, 24.355], [9.539, 7.464, 18.432], [6.62, 2.788, 20.24], [3.243, 10.879, 22.608], [10.679, 1.102, 18.273], [3.9, 7.205, 18.452], [4.994, 6.743, 22.882], [8.231, 8.848, 17.638], [6.073, 4.576, 12.76], [10.208, 5.13, 19.309], [1.484, 6.11, 12.353], [9.534, 4.38, 17.146], [6.493, 2.068, 16.882], [7.128, 9.083, 15.952], [6.966, 2.269, 18.31], [2.455, 2.991, 15.656], [0.363, 4.732, 17.942], [5.834, 9.867, 15.865], [1.054, 6.026, 13.897], [1.666, 1.904, 13.561], [1.48, 1.977, 15.11], [7.678, 5.114, 14.943], [10.51, 2.301, 15.353], [7.179, 0.115, 12.257], [10.671, 4.771, 14.128], [10.663, 7.248, 14.212], [1.007, 5.914, 17.221], [10.645, 7.552, 16.248], [6.09, 0.508, 16.944], [3.529, 7.085, 16.285], [1.967, 8.449, 16.657], [5.191, 2.738, 16.529], [6.999, 6.004, 15.969], [5.862, 10.63, 14.538]]}, "run_times": ["melt and quench of 2 cells with the learned potential PET-MAD, 64 runs (170 atoms): 2,141 to 4,055 s each on 4 vCPUs (AMD EPYC, Intel Xeon).", "r²SCAN relaxation, 128 runs (170 atoms): 120 to 1,456 s each on 16 vCPUs (AMD EPYC, Intel Xeon).", "HSE06 single point, 4 runs (170 atoms): 403 to 1,291 s each on 16 vCPUs (AMD EPYC, Intel Xeon)."]}